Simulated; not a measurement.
{"formula": "TiNF", "space_group": "Pmmn", "property": "band gap under pressure", "method": {"name": "r²SCAN+rVV10, from cells of slightly less and more volume with the shape and atoms relaxed, at 0 K", "program": "dft", "known_error": "In our tests of r²SCAN on nine mostly stiff crystals without moments, the gap's dE/d ln V was on average 1.0 eV from the measured one and its dE/dP 7 meV per GPa, though a soft crystal's error per GPa can be many times that."}, "notes": ["Its molecules, chains or layers are only weakly bound to one another, so the modulus, and any slope per GPa, is rough."], "caution": "Some of these results are doubtful; see the notes after them.", "values": {"gap_slope_with_pressure_meV_per_GPa": -5.6, "gap_slope_with_log_volume_eV": 0.29, "least_direct_gap_slope_with_log_volume_eV": 0.26, "hydrostatic_bulk_modulus_GPa": 52.9}, "structure": {"origin_choice": 2, "cell": {"a": 3.049, "b": 3.927, "c": 5.692}, "sites": [["Ti", "2a", 0.25, 0.25, 0.1435], ["N", "2b", 0.25, 0.75, 0.082], ["F", "2b", 0.25, 0.75, 0.6233]], "relaxed_in": "r²SCAN+rVV10", "starting_structure": "a calculated one from the Materials Project"}, "ground_state": {"method": "r²SCAN+rVV10", "program": "dft", "energy_above_hull_meV_per_atom": 60, "band_gap_eV": 0.93, "magnetic_order": "none"}, "notes_on_the_results": {"notes": ["With 2% less and more volume (steps of 0.02 in ln V), and the shape and atoms relaxed, the pressure changes by +1.21 and −0.90 GPa, which is a bulk modulus of 52.9 GPa. Each 1% of volume changes a by 0.05%, b by 0.09% and c by 0.86%.", "The r²SCAN+rVV10 gap changes by −7 meV when squeezed and by +5 meV when stretched, so dE/d ln V is 0.29 eV and dE/dP is −5.6 meV per GPa.", "The least direct gap changes by −6 meV when squeezed and by +4 meV when stretched, so its dE/d ln V is 0.26 eV and its dE/dP is −4.9 meV per GPa.", "A slope of under 1 eV in the volume is within the method's error, so even its sign is unsure.", "The remaining notes are on the crystal's structure and ground state.", "The crystal's relaxation moved far from the starting structure.", "Another structure of this formula, one built by analogy with a form of ZrNF, in space group P4/nmm, lies 22 meV per atom below the crystal.", "At its size, the gap in r²SCAN+rVV10 is typically 20 to 40% too narrow, by our tests, and can be under half the real one."]}, "run_times": {"this_property": ["r²SCAN+rVV10 relaxation in a fixed cell, 6 runs (6 atoms, 540 k-points): from 5 s (1 step) to 18 s (4 steps) on 16 vCPUs, summing to 47 s.", "r²SCAN+rVV10 single point with band energies, 3 runs (6 atoms, bands at 88 k-points): from 7 s (320 k-points) to 8 s (336 k-points) on 4 vCPUs (Intel Xeon), summing to 22 s.", "Together these used 14 vCPU-minutes."]}}